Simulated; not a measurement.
{"material": "amorphous Al₂Zr₂O₇ on GaN", "family": "amorphous insulators on GaN and silicon carbide", "design": {"channel": "GaN", "host": "Zr", "guest": "Al", "share": 0.5, "nitrogen": 0}, "what": "one periodic stack of amorphous Al₂Zr₂O₇ and GaN(0001), with two interfaces", "formula": "Al20Ga120Zr20H18N120O79", "method": "Quenched from the melt with the learned potential PET-MAD, and partly relaxed in r²SCAN with the channel's inner planes held. The barriers use this stack's line-up, HSE06 edges for the channel, and dielectric-dependent PBE0 edges for the vibrating glass. The channel is two mirrored halves, whose backs are capped with hydrogen and face each other across a gap.", "check_against_measurements": {"summary": "Barriers for holes were compared with 18 photoemission values from three groups, mostly of simple oxides on GaN. A change of insulator within one group's values was 0.63 eV off, against 1.03 eV for predicting no change, but among the metal oxides alone it was hardly better than predicting no change. Barriers for electrons failed the same check (1.6 eV off, no better than no change), and oxynitrides, the interface's own dipole and the other properties are unchecked.", "properties": {"barrier for holes": {"bar": "missed, with an error in a change of 0.63 eV, where 0.5 was allowed and predicting no change gives 1.03", "least_change_taken_as_resolved": "0.65 eV"}}, "failed": {"barrier for electrons": "an error in a change of 1.63 eV, against a bar of 0.50 and 1.60 for predicting no change"}}, "known_limit": "Against 12 measured cases on GaN and SiC, ten of this method's conduction edges were within about 0.8 eV, as often high as low. MgO's was about 3 eV too low, and that of an oxide of Al and Ti 1.5 eV too high. So a change in the barrier for electrons between insulators was no better than predicting none.", "caveats": ["By our own rule, a cell is partly crystallised if its cations' strongest Bragg peak is over half a perfect crystal's. Glassy ones have 0.15 to 0.4 of it, and some lie between.", "The hybrid's gaps of these glasses can miss those of real films by about 2 eV either way. Silica's is 9.9 eV against a measured 8.9 (Afanas'ev and Stesmans, 2000), and MgO's barriers on GaN are 2.3 eV for holes and 0.1 for electrons, against a measured 1.2 and 2.8 (Supardan and colleagues, 2019)."], "against_photoemission": "This very pair wasn't compared. In the check's Al₂O₃ on GaN, the insulator's conduction edge over the channel's valence edge is 0.13 eV above the median of 3 series of measurements (whose values span 0.8 eV), and the barrier for holes is within 0.1 eV of the median of 2 series of measurements (whose values span 0.8 eV). In the check's Al₀.₆₄Ti₀.₃₆O₁.₆₈ on GaN, the insulator's conduction edge over the channel's valence edge is 1.55 eV above one group's measured value, and the barrier for holes is 0.66 eV above one group's measured value. In the check's ZrO₂ on GaN, the insulator's conduction edge over the channel's valence edge is 0.32 eV below one group's measured value, and the barrier for holes is 0.75 eV above one group's measured value. This design may miss by another amount.", "quench_ps": 13.8, "partly_crystallised": false, "strongest_bragg_peak_of_the_cations": 0.256, "barriers_ev": {"electrons": 2.066, "holes": 1.111}, "r2scan_gap_at_one_k_point_ev": 2.424, "largest_force_left_ev_angstrom": 0.119, "structure_from_learned_potential": {"lattice_angstrom": [[9.567, 5.524, 0.0], [-9.567, 5.524, 0.0], [0.0, 0.0, 44.479]], "sites_fractional": [["Ga", 0.005, 0.505, 0.628], ["Ga", 0.1751, 0.8395, 0.6304], ["Ga", 0.9998, 0.0018, 0.632], ["Ga", 0.1694, 0.3336, 0.6301], ["Ga", 0.338, 0.6667, 0.6315], ["Ga", 0.3338, 0.1666, 0.6292], ["Ga", 0.5046, 0.4994, 0.6303], ["Ga", 0.6677, 0.8368, 0.6307], ["Ga", 0.502, 0.0058, 0.6332], ["Ga", 0.6706, 0.3348, 0.6303], ["Ga", 0.8396, 0.6676, 0.6303], ["Ga", 0.8364, 0.1699, 0.6305], ["N", 0.1739, 0.6717, 0.6161], ["N", 0.3375, 0.0022, 0.6156], ["N", 0.1657, 0.166, 0.6159], ["N", 0.3369, 0.4985, 0.6162], ["N", 0.502, 0.8388, 0.6173], ["N", 0.5022, 0.3327, 0.6161], ["N", 0.672, 0.6706, 0.6169], ["N", 0.8343, 0.0021, 0.6165], ["N", 0.6694, 0.1677, 0.6168], ["N", 0.8363, 0.5008, 0.615], ["N", 0.0047, 0.837, 0.6173], ["N", 0.0028, 0.3357, 0.6161], ["Ga", 0.1685, 0.668, 0.5723], ["Ga", 0.3343, 0.0, 0.5722], ["Ga", 0.1662, 0.1663, 0.5723], ["Ga", 0.3337, 0.4997, 0.5725], ["Ga", 0.5002, 0.8347, 0.5731], ["Ga", 0.5002, 0.3332, 0.5723], ["Ga", 0.6675, 0.6675, 0.5727], ["Ga", 0.8336, 0.0002, 0.5726], ["Ga", 0.6664, 0.1662, 0.5728], ["Ga", 0.8332, 0.4998, 0.5717], ["Ga", 0.0008, 0.8342, 0.5729], ["Ga", 0.0002, 0.3331, 0.5722], ["N", 0.0, 0.5, 0.558], ["N", 0.1667, 0.8333, 0.558], ["N", 0.0, 0.0, 0.558], ["N", 0.1667, 0.3333, 0.558], ["N", 0.3333, 0.6667, 0.558], ["N", 0.3333, 0.1667, 0.558], ["N", 0.5, 0.5, 0.558], ["N", 0.6667, 0.8333, 0.558], ["N", 0.5, 0.0, 0.558], ["N", 0.6667, 0.3333, 0.558], ["N", 0.8333, 0.6667, 0.558], ["N", 0.8333, 0.1667, 0.558], ["Ga", 0.0, 0.5, 0.514], ["Ga", 0.1667, 0.8333, 0.514], ["Ga", 0.0, 0.0, 0.514], ["Ga", 0.1667, 0.3333, 0.514], ["Ga", 0.3333, 0.6667, 0.514], ["Ga", 0.3333, 0.1667, 0.514], ["Ga", 0.5, 0.5, 0.514], ["Ga", 0.6667, 0.8333, 0.514], ["Ga", 0.5, 0.0, 0.514], ["Ga", 0.6667, 0.3333, 0.514], ["Ga", 0.8333, 0.6667, 0.514], ["Ga", 0.8333, 0.1667, 0.514], ["N", 0.1667, 0.6667, 0.4996], ["N", 0.3333, 1.0, 0.4996], ["N", 0.1667, 0.1667, 0.4996], ["N", 0.3333, 0.5, 0.4996], ["N", 0.5, 0.8333, 0.4996], ["N", 0.5, 0.3333, 0.4996], ["N", 0.6667, 0.6667, 0.4996], ["N", 0.8333, 1.0, 0.4996], ["N", 0.6667, 0.1667, 0.4996], ["N", 0.8333, 0.5, 0.4996], ["N", 0.0, 0.8333, 0.4996], ["N", 1.0, 0.3333, 0.4996], ["Ga", 0.1667, 0.6667, 0.4556], ["Ga", 0.3333, 1.0, 0.4556], ["Ga", 0.1667, 0.1667, 0.4556], ["Ga", 0.3333, 0.5, 0.4556], ["Ga", 0.5, 0.8333, 0.4556], ["Ga", 0.5, 0.3333, 0.4556], ["Ga", 0.6667, 0.6667, 0.4556], ["Ga", 0.8333, 1.0, 0.4556], ["Ga", 0.6667, 0.1667, 0.4556], ["Ga", 0.8333, 0.5, 0.4556], ["Ga", 0.0, 0.8333, 0.4556], ["Ga", 1.0, 0.3333, 0.4556], ["N", 0.0, 0.5, 0.4412], ["N", 0.1667, 0.8333, 0.4412], ["N", 0.0, 0.0, 0.4412], ["N", 0.1667, 0.3333, 0.4412], ["N", 0.3333, 0.6667, 0.4412], ["N", 0.3333, 0.1667, 0.4412], ["N", 0.5, 0.5, 0.4412], ["N", 0.6667, 0.8333, 0.4412], ["N", 0.5, 0.0, 0.4412], ["N", 0.6667, 0.3333, 0.4412], ["N", 0.8333, 0.6667, 0.4412], ["N", 0.8333, 0.1667, 0.4412], ["Ga", 0.0, 0.5, 0.3972], ["Ga", 0.1667, 0.8333, 0.3972], ["Ga", 0.0, 0.0, 0.3972], ["Ga", 0.1667, 0.3333, 0.3972], ["Ga", 0.3333, 0.6667, 0.3972], ["Ga", 0.3333, 0.1667, 0.3972], ["Ga", 0.5, 0.5, 0.3972], ["Ga", 0.6667, 0.8333, 0.3972], ["Ga", 0.5, 0.0, 0.3972], ["Ga", 0.6667, 0.3333, 0.3972], ["Ga", 0.8333, 0.6667, 0.3972], ["Ga", 0.8333, 0.1667, 0.3972], ["N", 0.1667, 0.6667, 0.3829], ["N", 0.3333, 1.0, 0.3829], ["N", 0.1667, 0.1667, 0.3829], ["N", 0.3333, 0.5, 0.3829], ["N", 0.5, 0.8333, 0.3829], ["N", 0.5, 0.3333, 0.3829], ["N", 0.6667, 0.6667, 0.3829], ["N", 0.8333, 1.0, 0.3829], ["N", 0.6667, 0.1667, 0.3829], ["N", 0.8333, 0.5, 0.3829], ["N", 0.0, 0.8333, 0.3829], ["N", 1.0, 0.3333, 0.3829], ["H", 0.3333, 1.0, 0.3599], ["H", 0.1667, 0.1667, 0.3599], ["H", 0.3333, 0.5, 0.3599], ["H", 0.5, 0.8333, 0.3599], ["H", 0.6667, 0.6667, 0.3599], ["H", 0.6667, 0.1667, 0.3599], ["H", 0.8333, 0.5, 0.3599], ["H", 0.0, 0.8333, 0.3599], ["H", 1.0, 0.3333, 0.3599], ["Ga", 0.9978, 0.5009, 0.9983], ["Ga", 0.1702, 0.8364, 0.9991], ["Ga", 0.0026, 0.0041, 0.9963], ["Ga", 0.1564, 0.333, 0.004], ["Ga", 0.3267, 0.6672, 0.9984], ["Ga", 0.3247, 0.1634, 0.0014], ["Ga", 0.4971, 0.5012, 0.0014], ["Ga", 0.6679, 0.8327, 0.0008], ["Ga", 0.5002, 0.0046, 0.0022], ["Ga", 0.6682, 0.3349, 0.0004], ["Ga", 0.8288, 0.6606, 0.9969], ["Ga", 0.829, 0.1647, 0.0016], ["N", 0.1642, 0.6678, 0.0143], ["N", 0.3311, 1.0, 0.0159], ["N", 0.1605, 0.1666, 0.0151], ["N", 0.331, 0.5025, 0.0147], ["N", 0.4984, 0.8326, 0.0126], ["N", 0.4966, 0.3321, 0.0129], ["N", 0.6663, 0.6653, 0.0145], ["N", 0.8357, 0.9993, 0.0141], ["N", 0.6659, 0.1685, 0.0161], ["N", 0.8328, 0.5022, 0.0144], ["N", 0.998, 0.8331, 0.0104], ["N", 0.9892, 0.3339, 0.0158], ["Ga", 0.1662, 0.6666, 0.0579], ["Ga", 0.3327, 0.9994, 0.059], ["Ga", 0.1652, 0.1656, 0.0587], ["Ga", 0.3336, 0.5013, 0.0586], ["Ga", 0.4995, 0.8326, 0.0578], ["Ga", 0.4999, 0.3329, 0.058], ["Ga", 0.6676, 0.6665, 0.0583], ["Ga", 0.8347, 0.0002, 0.0581], ["Ga", 0.6671, 0.1674, 0.0591], ["Ga", 0.834, 0.5009, 0.0579], ["Ga", 0.9995, 0.8333, 0.0567], ["Ga", 0.9976, 0.334, 0.059], ["N", 0.0, 0.5, 0.0728], ["N", 0.1667, 0.8333, 0.0728], ["N", 0.0, 0.0, 0.0728], ["N", 0.1667, 0.3333, 0.0728], ["N", 0.3333, 0.6667, 0.0728], ["N", 0.3333, 0.1667, 0.0728], ["N", 0.5, 0.5, 0.0728], ["N", 0.6667, 0.8333, 0.0728], ["N", 0.5, 0.0, 0.0728], ["N", 0.6667, 0.3333, 0.0728], ["N", 0.8333, 0.6667, 0.0728], ["N", 0.8333, 0.1667, 0.0728], ["Ga", 0.0, 0.5, 0.1168], ["Ga", 0.1667, 0.8333, 0.1168], ["Ga", 0.0, 0.0, 0.1168], ["Ga", 0.1667, 0.3333, 0.1168], ["Ga", 0.3333, 0.6667, 0.1168], ["Ga", 0.3333, 0.1667, 0.1168], ["Ga", 0.5, 0.5, 0.1168], ["Ga", 0.6667, 0.8333, 0.1168], ["Ga", 0.5, 0.0, 0.1168], ["Ga", 0.6667, 0.3333, 0.1168], ["Ga", 0.8333, 0.6667, 0.1168], ["Ga", 0.8333, 0.1667, 0.1168], ["N", 0.1667, 0.6667, 0.1312], ["N", 0.3333, 1.0, 0.1312], ["N", 0.1667, 0.1667, 0.1312], ["N", 0.3333, 0.5, 0.1312], ["N", 0.5, 0.8333, 0.1312], ["N", 0.5, 0.3333, 0.1312], ["N", 0.6667, 0.6667, 0.1312], ["N", 0.8333, 1.0, 0.1312], ["N", 0.6667, 0.1667, 0.1312], ["N", 0.8333, 0.5, 0.1312], ["N", 0.0, 0.8333, 0.1312], ["N", 1.0, 0.3333, 0.1312], ["Ga", 0.1667, 0.6667, 0.1752], ["Ga", 0.3333, 1.0, 0.1752], ["Ga", 0.1667, 0.1667, 0.1752], ["Ga", 0.3333, 0.5, 0.1752], ["Ga", 0.5, 0.8333, 0.1752], ["Ga", 0.5, 0.3333, 0.1752], ["Ga", 0.6667, 0.6667, 0.1752], ["Ga", 0.8333, 1.0, 0.1752], ["Ga", 0.6667, 0.1667, 0.1752], ["Ga", 0.8333, 0.5, 0.1752], ["Ga", 0.0, 0.8333, 0.1752], ["Ga", 1.0, 0.3333, 0.1752], ["N", 0.0, 0.5, 0.1896], ["N", 0.1667, 0.8333, 0.1896], ["N", 0.0, 0.0, 0.1896], ["N", 0.1667, 0.3333, 0.1896], ["N", 0.3333, 0.6667, 0.1896], ["N", 0.3333, 0.1667, 0.1896], ["N", 0.5, 0.5, 0.1896], ["N", 0.6667, 0.8333, 0.1896], ["N", 0.5, 0.0, 0.1896], ["N", 0.6667, 0.3333, 0.1896], ["N", 0.8333, 0.6667, 0.1896], ["N", 0.8333, 0.1667, 0.1896], ["Ga", 0.0, 0.5, 0.2336], ["Ga", 0.1667, 0.8333, 0.2336], ["Ga", 0.0, 0.0, 0.2336], ["Ga", 0.1667, 0.3333, 0.2336], ["Ga", 0.3333, 0.6667, 0.2336], ["Ga", 0.3333, 0.1667, 0.2336], ["Ga", 0.5, 0.5, 0.2336], ["Ga", 0.6667, 0.8333, 0.2336], ["Ga", 0.5, 0.0, 0.2336], ["Ga", 0.6667, 0.3333, 0.2336], ["Ga", 0.8333, 0.6667, 0.2336], ["Ga", 0.8333, 0.1667, 0.2336], ["N", 0.1667, 0.6667, 0.248], ["N", 0.3333, 1.0, 0.248], ["N", 0.1667, 0.1667, 0.248], ["N", 0.3333, 0.5, 0.248], ["N", 0.5, 0.8333, 0.248], ["N", 0.5, 0.3333, 0.248], ["N", 0.6667, 0.6667, 0.248], ["N", 0.8333, 1.0, 0.248], ["N", 0.6667, 0.1667, 0.248], ["N", 0.8333, 0.5, 0.248], ["N", 0.0, 0.8333, 0.248], ["N", 1.0, 0.3333, 0.248], ["H", 0.3333, 1.0, 0.2709], ["H", 0.1667, 0.1667, 0.2709], ["H", 0.3333, 0.5, 0.2709], ["H", 0.5, 0.8333, 0.2709], ["H", 0.6667, 0.6667, 0.2709], ["H", 0.6667, 0.1667, 0.2709], ["H", 0.8333, 0.5, 0.2709], ["H", 0.0, 0.8333, 0.2709], ["H", 1.0, 0.3333, 0.2709], ["O", 0.3025, 0.1383, 0.6697], ["O", 0.489, 0.0402, 0.6735], ["O", 0.8789, 0.1225, 0.7883], ["Al", 0.2903, 0.4508, 0.7457], ["O", 0.2161, 0.3934, 0.8376], ["Zr", 0.6428, 0.0019, 0.7684], ["O", 0.217, 0.8484, 0.9574], ["O", 0.7024, 0.8264, 0.9591], ["Al", 0.4873, 0.2171, 0.891], ["O", 0.293, 0.9636, 0.7812], ["O", 0.0045, 0.5422, 0.9579], ["O", 0.8245, 0.3027, 0.9145], ["Al", 0.314, 0.6521, 0.8789], ["O", 0.1904, 0.623, 0.8499], ["Al", 0.0311, 0.6795, 0.686], ["O", 0.8273, 0.8447, 0.8608], ["Al", 0.6786, 0.8378, 0.8807], ["O", 0.0847, 0.0584, 0.8902], ["Zr", 0.2774, 0.2627, 0.8085], ["O", 0.91, 0.6647, 0.8153], ["Zr", 0.0767, 0.8401, 0.7969], ["O", 0.2641, 0.4286, 0.7846], ["O", 0.7537, 0.9802, 0.9072], ["O", 0.5005, 0.9615, 0.8096], ["O", 0.1816, 0.8385, 0.6732], ["O", 0.2918, 0.6472, 0.9563], ["O", 0.685, 0.6095, 0.7754], ["Al", 0.5654, 0.5, 0.8804], ["O", 0.1986, 0.0169, 0.7208], ["O", 0.3264, 0.0859, 0.9106], ["O", 0.6435, 0.3728, 0.8147], ["O", 0.7703, 0.8953, 0.7426], ["O", 0.0346, 0.5279, 0.6698], ["O", 0.3389, 0.1499, 0.8294], ["Zr", 0.9625, 0.0249, 0.7669], ["Al", 0.6779, 0.1773, 0.9427], ["Al", 0.8236, 0.9948, 0.9428], ["O", 0.4616, 0.8656, 0.7541], ["O", 0.4904, 0.5306, 0.9591], ["O", 0.656, 0.834, 0.8034], ["Al", 0.6948, 0.5111, 0.6905], ["O", 0.5077, 0.0498, 0.9621], ["Zr", 0.5086, 0.153, 0.8145], ["O", 0.2453, 0.7327, 0.9022], ["O", 0.9693, 0.2334, 0.8711], ["O", 0.709, 0.6571, 0.7124], ["Al", 0.3442, 0.8254, 0.7838], ["Zr", 0.1827, 0.2772, 0.8787], ["O", 0.7018, 0.3333, 0.9599], ["Al", 0.5311, 0.8359, 0.8293], ["Zr", 0.8467, 0.4543, 0.8236], ["Zr", 0.0776, 0.7006, 0.8718], ["O", 0.1398, 0.4582, 0.732], ["O", 0.0047, 0.6763, 0.9142], ["Al", 0.3524, 0.0176, 0.9443], ["Al", 0.6538, 0.6599, 0.9429], ["O", 0.6183, 0.5801, 0.8454], ["O", 0.2907, 0.3105, 0.7274], ["Al", 0.2255, 0.5371, 0.8157], ["Zr", 0.637, 0.4067, 0.7681], ["O", 0.6692, 0.9705, 0.8548], ["Al", 0.775, 0.7333, 0.7466], ["Zr", 0.749, 0.7269, 0.8191], ["O", 0.865, 0.347, 0.7221], ["Zr", 0.013, 0.3652, 0.6955], ["Zr", 0.9771, 0.2489, 0.826], ["Zr", 0.8149, 0.0063, 0.6993], ["O", 0.438, 0.6011, 0.7344], ["O", 0.6488, 0.3967, 0.7234], ["O", 0.0346, 0.4417, 0.8063], ["O", 0.8978, 0.5202, 0.8668], ["O", 0.9531, 0.8266, 0.7593], ["O", 0.149, 0.3145, 0.6717], ["O", 0.9795, 0.0119, 0.6732], ["O", 0.6228, 0.6618, 0.9038], ["O", 0.787, 0.1175, 0.9608], ["O", 0.4446, 0.113, 0.7239], ["Al", 0.3167, 0.0983, 0.7533], ["O", 0.6688, 0.8467, 0.6733], ["O", 0.5604, 0.1755, 0.8587], ["O", 0.1683, 0.111, 0.7757], ["O", 0.4298, 0.2582, 0.7763], ["O", 0.0217, 0.6486, 0.7237], ["O", 0.5441, 0.509, 0.6713], ["O", 0.6337, 0.4078, 0.9015], ["O", 0.864, 0.6405, 0.671], ["O", 0.1049, 0.8705, 0.847], ["O", 0.5774, 0.1231, 0.9093], ["O", 0.6922, 0.0643, 0.7229], ["Zr", 0.7322, 0.1501, 0.8777], ["O", 0.6824, 0.3524, 0.6713], ["Al", 0.1653, 0.0947, 0.9284], ["Zr", 0.5188, 0.6563, 0.6957], ["O", 0.1513, 0.701, 0.7811], ["O", 0.4041, 0.335, 0.8758], ["O", 0.9491, 0.9199, 0.81], ["O", 0.2709, 0.1058, 0.9625], ["O", 0.798, 0.2511, 0.8345], ["Zr", 0.293, 0.467, 0.9411], ["Al", 0.1549, 0.6852, 0.9386], ["Al", 0.3254, 0.0126, 0.6922], ["O", 0.8399, 0.463, 0.7754], ["O", 0.4862, 0.7393, 0.8653], ["O", 0.096, 0.1431, 0.8357], ["O", 0.842, 0.1812, 0.6732], ["O", 0.1322, 0.3552, 0.9649], ["O", 0.2272, 0.2728, 0.9228], ["Al", 0.0118, 0.9678, 0.8543], ["O", 0.9944, 0.1375, 0.7249], ["O", 0.3697, 0.7049, 0.8077], ["Zr", 0.8286, 0.4799, 0.9248], ["O", 0.2656, 0.4925, 0.8969], ["Zr", 0.6438, 0.2106, 0.7076], ["Zr", 0.0201, 0.5282, 0.7549], ["Zr", 0.1705, 0.1664, 0.6991], ["O", 0.7786, 0.6176, 0.9558], ["O", 0.6257, 0.1786, 0.7724], ["O", 0.9948, 0.0216, 0.9527], ["O", 0.37, 0.649, 0.6707]]}, "structure_after_r2scan": {"lattice_angstrom": [[9.567, 5.524, 0.0], [-9.567, 5.524, 0.0], [0.0, 0.0, 44.479]], "sites_fractional": [["Ga", 0.0046, 0.5041, 0.6283], ["Ga", 0.1747, 0.8384, 0.6306], ["Ga", 0.9993, 0.001, 0.6321], ["Ga", 0.1692, 0.3326, 0.6304], ["Ga", 0.3379, 0.6657, 0.6318], ["Ga", 0.3334, 0.1656, 0.6294], ["Ga", 0.5042, 0.4982, 0.6303], ["Ga", 0.6674, 0.8357, 0.6309], ["Ga", 0.5016, 0.0049, 0.6331], ["Ga", 0.6703, 0.3341, 0.6301], ["Ga", 0.8391, 0.6667, 0.6305], ["Ga", 0.8356, 0.1689, 0.6308], ["N", 0.1737, 0.6708, 0.6162], ["N", 0.3369, 0.0014, 0.6157], ["N", 0.1654, 0.1651, 0.616], ["N", 0.3368, 0.4977, 0.6163], ["N", 0.5018, 0.8377, 0.6174], ["N", 0.5017, 0.3317, 0.6161], ["N", 0.6719, 0.6698, 0.617], ["N", 0.8339, 0.0015, 0.6167], ["N", 0.6691, 0.1669, 0.6167], ["N", 0.8364, 0.5004, 0.615], ["N", 0.0044, 0.8363, 0.6174], ["N", 0.0025, 0.335, 0.6164], ["Ga", 0.1685, 0.6679, 0.5724], ["Ga", 0.3342, 1.0, 0.5723], ["Ga", 0.1661, 0.1663, 0.5725], ["Ga", 0.3337, 0.4997, 0.5726], ["Ga", 0.5001, 0.8345, 0.5733], ["Ga", 0.5001, 0.3331, 0.5723], ["Ga", 0.6676, 0.6675, 0.5728], ["Ga", 0.8335, 0.0002, 0.5727], ["Ga", 0.6665, 0.1661, 0.5728], ["Ga", 0.8334, 0.4999, 0.5718], ["Ga", 0.0008, 0.8342, 0.573], ["Ga", 0.0002, 0.3332, 0.5724], ["N", 0.0, 0.5, 0.558], ["N", 0.1667, 0.8333, 0.558], ["N", 0.0, 0.0, 0.558], ["N", 0.1667, 0.3333, 0.558], ["N", 0.3333, 0.6667, 0.558], ["N", 0.3333, 0.1667, 0.558], ["N", 0.5, 0.5, 0.558], ["N", 0.6667, 0.8333, 0.558], ["N", 0.5, 0.0, 0.558], ["N", 0.6667, 0.3333, 0.558], ["N", 0.8333, 0.6667, 0.558], ["N", 0.8333, 0.1667, 0.558], ["Ga", 0.0, 0.5, 0.514], ["Ga", 0.1667, 0.8333, 0.514], ["Ga", 0.0, 0.0, 0.514], ["Ga", 0.1667, 0.3333, 0.514], ["Ga", 0.3333, 0.6667, 0.514], ["Ga", 0.3333, 0.1667, 0.514], ["Ga", 0.5, 0.5, 0.514], ["Ga", 0.6667, 0.8333, 0.514], ["Ga", 0.5, 0.0, 0.514], ["Ga", 0.6667, 0.3333, 0.514], ["Ga", 0.8333, 0.6667, 0.514], ["Ga", 0.8333, 0.1667, 0.514], ["N", 0.1667, 0.6667, 0.4996], ["N", 0.3333, 1.0, 0.4996], ["N", 0.1667, 0.1667, 0.4996], ["N", 0.3333, 0.5, 0.4996], ["N", 0.5, 0.8333, 0.4996], ["N", 0.5, 0.3333, 0.4996], ["N", 0.6667, 0.6667, 0.4996], ["N", 0.8333, 1.0, 0.4996], ["N", 0.6667, 0.1667, 0.4996], ["N", 0.8333, 0.5, 0.4996], ["N", 0.0, 0.8333, 0.4996], ["N", 1.0, 0.3333, 0.4996], ["Ga", 0.1667, 0.6667, 0.4556], ["Ga", 0.3333, 1.0, 0.4556], ["Ga", 0.1667, 0.1667, 0.4556], ["Ga", 0.3333, 0.5, 0.4556], ["Ga", 0.5, 0.8333, 0.4556], ["Ga", 0.5, 0.3333, 0.4556], ["Ga", 0.6667, 0.6667, 0.4556], ["Ga", 0.8333, 1.0, 0.4556], ["Ga", 0.6667, 0.1667, 0.4556], ["Ga", 0.8333, 0.5, 0.4556], ["Ga", 0.0, 0.8333, 0.4556], ["Ga", 1.0, 0.3333, 0.4556], ["N", 0.0, 0.5, 0.4412], ["N", 0.1667, 0.8333, 0.4412], ["N", 0.0, 0.0, 0.4412], ["N", 0.1667, 0.3333, 0.4412], ["N", 0.3333, 0.6667, 0.4412], ["N", 0.3333, 0.1667, 0.4412], ["N", 0.5, 0.5, 0.4412], ["N", 0.6667, 0.8333, 0.4412], ["N", 0.5, 0.0, 0.4412], ["N", 0.6667, 0.3333, 0.4412], ["N", 0.8333, 0.6667, 0.4412], ["N", 0.8333, 0.1667, 0.4412], ["Ga", 0.0, 0.5, 0.3972], ["Ga", 0.1667, 0.8333, 0.3972], ["Ga", 0.0, 0.0, 0.3972], ["Ga", 0.1667, 0.3333, 0.3972], ["Ga", 0.3333, 0.6667, 0.3972], ["Ga", 0.3333, 0.1667, 0.3972], ["Ga", 0.5, 0.5, 0.3972], ["Ga", 0.6667, 0.8333, 0.3972], ["Ga", 0.5, 0.0, 0.3972], ["Ga", 0.6667, 0.3333, 0.3972], ["Ga", 0.8333, 0.6667, 0.3972], ["Ga", 0.8333, 0.1667, 0.3972], ["N", 0.1667, 0.6667, 0.3829], ["N", 0.3333, 1.0, 0.3829], ["N", 0.1667, 0.1667, 0.3829], ["N", 0.3333, 0.5, 0.3829], ["N", 0.5, 0.8333, 0.3829], ["N", 0.5, 0.3333, 0.3829], ["N", 0.6667, 0.6667, 0.3829], ["N", 0.8333, 1.0, 0.3829], ["N", 0.6667, 0.1667, 0.3829], ["N", 0.8333, 0.5, 0.3829], ["N", 0.0, 0.8333, 0.3829], ["N", 1.0, 0.3333, 0.3829], ["H", 0.3333, 1.0, 0.3599], ["H", 0.1667, 0.1667, 0.3599], ["H", 0.3333, 0.5, 0.3599], ["H", 0.5, 0.8333, 0.3599], ["H", 0.6667, 0.6667, 0.3599], ["H", 0.6667, 0.1667, 0.3599], ["H", 0.8333, 0.5, 0.3599], ["H", 0.0, 0.8333, 0.3599], ["H", 1.0, 0.3333, 0.3599], ["Ga", 0.9978, 0.5003, 0.9986], ["Ga", 0.1703, 0.8349, 0.9992], ["Ga", 0.0026, 0.003, 0.9962], ["Ga", 0.1568, 0.3324, 0.0038], ["Ga", 0.3266, 0.6652, 0.9983], ["Ga", 0.3244, 0.1614, 0.0011], ["Ga", 0.4969, 0.5, 0.0014], ["Ga", 0.6681, 0.8316, 0.0008], ["Ga", 0.5001, 0.0037, 0.0022], ["Ga", 0.6686, 0.3339, 0.0004], ["Ga", 0.8286, 0.6596, 0.9969], ["Ga", 0.8289, 0.1635, 0.0015], ["N", 0.1646, 0.6669, 0.0144], ["N", 0.331, 0.9988, 0.016], ["N", 0.1607, 0.1656, 0.015], ["N", 0.3311, 0.5016, 0.0149], ["N", 0.4986, 0.8316, 0.0126], ["N", 0.4965, 0.3308, 0.0129], ["N", 0.6663, 0.6643, 0.0146], ["N", 0.8358, 0.9984, 0.0141], ["N", 0.6661, 0.1675, 0.0162], ["N", 0.8329, 0.5016, 0.0145], ["N", 0.9982, 0.8323, 0.0105], ["N", 0.9894, 0.3329, 0.0157], ["Ga", 0.1663, 0.6666, 0.0579], ["Ga", 0.3326, 0.9993, 0.059], ["Ga", 0.1651, 0.1656, 0.0586], ["Ga", 0.3335, 0.5012, 0.0585], ["Ga", 0.4994, 0.8325, 0.0577], ["Ga", 0.4998, 0.3328, 0.0579], ["Ga", 0.6676, 0.6664, 0.0583], ["Ga", 0.8347, 0.0001, 0.058], ["Ga", 0.6671, 0.1673, 0.0591], ["Ga", 0.834, 0.5009, 0.0579], ["Ga", 0.9994, 0.8331, 0.0566], ["Ga", 0.9976, 0.3339, 0.0589], ["N", 0.0, 0.5, 0.0728], ["N", 0.1667, 0.8333, 0.0728], ["N", 0.0, 0.0, 0.0728], ["N", 0.1667, 0.3333, 0.0728], ["N", 0.3333, 0.6667, 0.0728], ["N", 0.3333, 0.1667, 0.0728], ["N", 0.5, 0.5, 0.0728], ["N", 0.6667, 0.8333, 0.0728], ["N", 0.5, 0.0, 0.0728], ["N", 0.6667, 0.3333, 0.0728], ["N", 0.8333, 0.6667, 0.0728], ["N", 0.8333, 0.1667, 0.0728], ["Ga", 0.0, 0.5, 0.1168], ["Ga", 0.1667, 0.8333, 0.1168], ["Ga", 0.0, 0.0, 0.1168], ["Ga", 0.1667, 0.3333, 0.1168], ["Ga", 0.3333, 0.6667, 0.1168], ["Ga", 0.3333, 0.1667, 0.1168], ["Ga", 0.5, 0.5, 0.1168], ["Ga", 0.6667, 0.8333, 0.1168], ["Ga", 0.5, 0.0, 0.1168], ["Ga", 0.6667, 0.3333, 0.1168], ["Ga", 0.8333, 0.6667, 0.1168], ["Ga", 0.8333, 0.1667, 0.1168], ["N", 0.1667, 0.6667, 0.1312], ["N", 0.3333, 1.0, 0.1312], ["N", 0.1667, 0.1667, 0.1312], ["N", 0.3333, 0.5, 0.1312], ["N", 0.5, 0.8333, 0.1312], ["N", 0.5, 0.3333, 0.1312], ["N", 0.6667, 0.6667, 0.1312], ["N", 0.8333, 1.0, 0.1312], ["N", 0.6667, 0.1667, 0.1312], ["N", 0.8333, 0.5, 0.1312], ["N", 0.0, 0.8333, 0.1312], ["N", 1.0, 0.3333, 0.1312], ["Ga", 0.1667, 0.6667, 0.1752], ["Ga", 0.3333, 1.0, 0.1752], ["Ga", 0.1667, 0.1667, 0.1752], ["Ga", 0.3333, 0.5, 0.1752], ["Ga", 0.5, 0.8333, 0.1752], ["Ga", 0.5, 0.3333, 0.1752], ["Ga", 0.6667, 0.6667, 0.1752], ["Ga", 0.8333, 1.0, 0.1752], ["Ga", 0.6667, 0.1667, 0.1752], ["Ga", 0.8333, 0.5, 0.1752], ["Ga", 0.0, 0.8333, 0.1752], ["Ga", 1.0, 0.3333, 0.1752], ["N", 0.0, 0.5, 0.1896], ["N", 0.1667, 0.8333, 0.1896], ["N", 0.0, 0.0, 0.1896], ["N", 0.1667, 0.3333, 0.1896], ["N", 0.3333, 0.6667, 0.1896], ["N", 0.3333, 0.1667, 0.1896], ["N", 0.5, 0.5, 0.1896], ["N", 0.6667, 0.8333, 0.1896], ["N", 0.5, 0.0, 0.1896], ["N", 0.6667, 0.3333, 0.1896], ["N", 0.8333, 0.6667, 0.1896], ["N", 0.8333, 0.1667, 0.1896], ["Ga", 0.0, 0.5, 0.2336], ["Ga", 0.1667, 0.8333, 0.2336], ["Ga", 0.0, 0.0, 0.2336], ["Ga", 0.1667, 0.3333, 0.2336], ["Ga", 0.3333, 0.6667, 0.2336], ["Ga", 0.3333, 0.1667, 0.2336], ["Ga", 0.5, 0.5, 0.2336], ["Ga", 0.6667, 0.8333, 0.2336], ["Ga", 0.5, 0.0, 0.2336], ["Ga", 0.6667, 0.3333, 0.2336], ["Ga", 0.8333, 0.6667, 0.2336], ["Ga", 0.8333, 0.1667, 0.2336], ["N", 0.1667, 0.6667, 0.248], ["N", 0.3333, 1.0, 0.248], ["N", 0.1667, 0.1667, 0.248], ["N", 0.3333, 0.5, 0.248], ["N", 0.5, 0.8333, 0.248], ["N", 0.5, 0.3333, 0.248], ["N", 0.6667, 0.6667, 0.248], ["N", 0.8333, 1.0, 0.248], ["N", 0.6667, 0.1667, 0.248], ["N", 0.8333, 0.5, 0.248], ["N", 0.0, 0.8333, 0.248], ["N", 1.0, 0.3333, 0.248], ["H", 0.3333, 1.0, 0.2709], ["H", 0.1667, 0.1667, 0.2709], ["H", 0.3333, 0.5, 0.2709], ["H", 0.5, 0.8333, 0.2709], ["H", 0.6667, 0.6667, 0.2709], ["H", 0.6667, 0.1667, 0.2709], ["H", 0.8333, 0.5, 0.2709], ["H", 0.0, 0.8333, 0.2709], ["H", 1.0, 0.3333, 0.2709], ["O", 0.3019, 0.1364, 0.67], ["O", 0.489, 0.0387, 0.6734], ["O", 0.8771, 0.119, 0.7888], ["Al", 0.2892, 0.4503, 0.7454], ["O", 0.2154, 0.3895, 0.8374], ["Zr", 0.6404, 1.0, 0.7684], ["O", 0.2177, 0.8453, 0.9577], ["O", 0.7023, 0.8236, 0.9593], ["Al", 0.4852, 0.2134, 0.8909], ["O", 0.2938, 0.9623, 0.7818], ["O", 0.0056, 0.5404, 0.9582], ["O", 0.8238, 0.2992, 0.9147], ["Al", 0.3148, 0.649, 0.8789], ["O", 0.191, 0.62, 0.8502], ["Al", 0.0303, 0.6779, 0.6862], ["O", 0.8253, 0.8407, 0.861], ["Al", 0.6777, 0.8358, 0.8806], ["O", 0.0825, 0.0548, 0.8901], ["Zr", 0.2727, 0.2583, 0.8074], ["O", 0.9091, 0.6623, 0.8149], ["Zr", 0.0757, 0.8388, 0.797], ["O", 0.2642, 0.4278, 0.7843], ["O", 0.7505, 0.9767, 0.9074], ["O", 0.4994, 0.9585, 0.8099], ["O", 0.1814, 0.8368, 0.6734], ["O", 0.2914, 0.6427, 0.9565], ["O", 0.6818, 0.6043, 0.7754], ["Al", 0.5673, 0.4972, 0.8809], ["O", 0.1988, 0.014, 0.7208], ["O", 0.3237, 0.0809, 0.9104], ["O", 0.6418, 0.3688, 0.8145], ["O", 0.7661, 0.8911, 0.7427], ["O", 0.0328, 0.5256, 0.6702], ["O", 0.3392, 0.1539, 0.8297], ["Zr", 0.9574, 0.0192, 0.7671], ["Al", 0.678, 0.1754, 0.9425], ["Al", 0.8222, 0.9919, 0.9426], ["O", 0.46, 0.863, 0.7543], ["O", 0.4898, 0.5282, 0.9594], ["O", 0.6544, 0.8288, 0.8036], ["Al", 0.6938, 0.5082, 0.6906], ["O", 0.5072, 0.0492, 0.9622], ["Zr", 0.5053, 0.1497, 0.8146], ["O", 0.2473, 0.7297, 0.9025], ["O", 0.97, 0.2325, 0.8713], ["O", 0.7071, 0.6536, 0.7125], ["Al", 0.3431, 0.823, 0.7841], ["Zr", 0.1832, 0.2736, 0.8784], ["O", 0.7042, 0.3314, 0.9603], ["Al", 0.5304, 0.8326, 0.8293], ["Zr", 0.8459, 0.452, 0.8234], ["Zr", 0.0794, 0.6992, 0.8718], ["O", 0.1381, 0.457, 0.7322], ["O", 0.0067, 0.6728, 0.9143], ["Al", 0.352, 0.0141, 0.9439], ["Al", 0.6532, 0.657, 0.9429], ["O", 0.6207, 0.576, 0.8458], ["O", 0.2859, 0.3088, 0.7272], ["Al", 0.2254, 0.5343, 0.8158], ["Zr", 0.6345, 0.4017, 0.768], ["O", 0.6687, 0.9685, 0.8547], ["Al", 0.7703, 0.7289, 0.7468], ["Zr", 0.7476, 0.7219, 0.819], ["O", 0.8641, 0.3444, 0.7221], ["Zr", 0.0123, 0.363, 0.6956], ["Zr", 0.9754, 0.2462, 0.8263], ["Zr", 0.813, 0.0039, 0.6996], ["O", 0.4385, 0.5995, 0.7344], ["O", 0.6479, 0.3929, 0.7232], ["O", 0.0346, 0.4402, 0.8066], ["O", 0.9001, 0.521, 0.8664], ["O", 0.9476, 0.8218, 0.7597], ["O", 0.1472, 0.3114, 0.6718], ["O", 0.9782, 0.0103, 0.6733], ["O", 0.6219, 0.6588, 0.904], ["O", 0.7854, 0.1142, 0.9609], ["O", 0.4452, 0.1099, 0.724], ["Al", 0.3161, 0.0932, 0.7532], ["O", 0.6682, 0.8449, 0.6734], ["O", 0.5593, 0.1727, 0.8586], ["O", 0.1636, 0.1021, 0.7756], ["O", 0.4261, 0.2545, 0.7758], ["O", 0.0198, 0.6471, 0.7239], ["O", 0.5432, 0.5067, 0.6712], ["O", 0.6352, 0.4053, 0.9022], ["O", 0.8633, 0.6392, 0.6712], ["O", 0.103, 0.8677, 0.8468], ["O", 0.5749, 0.1196, 0.9095], ["O", 0.6916, 0.0631, 0.7232], ["Zr", 0.7302, 0.1471, 0.8776], ["O", 0.6824, 0.3514, 0.671], ["Al", 0.1635, 0.0905, 0.9281], ["Zr", 0.518, 0.6539, 0.6955], ["O", 0.1504, 0.7004, 0.7813], ["O", 0.4063, 0.3327, 0.877], ["O", 0.9455, 0.9154, 0.8102], ["O", 0.2701, 0.1021, 0.9623], ["O", 0.7982, 0.2509, 0.8349], ["Zr", 0.2925, 0.4629, 0.9406], ["Al", 0.156, 0.6824, 0.9387], ["Al", 0.326, 0.0107, 0.6922], ["O", 0.8383, 0.4595, 0.7752], ["O", 0.4866, 0.7363, 0.8653], ["O", 0.0932, 0.1394, 0.8358], ["O", 0.8391, 0.1787, 0.6734], ["O", 0.1329, 0.3515, 0.9646], ["O", 0.2259, 0.2686, 0.9227], ["Al", 0.0091, 0.9641, 0.8542], ["O", 0.9916, 0.1327, 0.7252], ["O", 0.3681, 0.7025, 0.808], ["Zr", 0.8302, 0.4777, 0.9249], ["O", 0.2654, 0.4891, 0.8966], ["Zr", 0.6436, 0.2084, 0.7069], ["Zr", 0.0189, 0.5272, 0.7551], ["Zr", 0.1679, 0.162, 0.6992], ["O", 0.7788, 0.6158, 0.956], ["O", 0.6235, 0.176, 0.773], ["O", 0.9934, 0.0187, 0.9528], ["O", 0.368, 0.6476, 0.671]]}, "definitions": "The barrier for holes is the channel's valence edge less the insulator's, and that for electrons is the insulator's conduction edge less the channel's. By our own rule, the glass's valence edge passes over one filled level for every 20 anions, which in oxides usually puts it 0.2 to 0.7 eV under the highest, and with nitrogen can put it further. Its conduction edge passes over up to as many empty levels that are spread over fewer than ten atoms.", "run_times": ["r²SCAN and HSE06 on the channel's crystal (4 atoms): 11 s on 16 vCPUs (Intel Xeon).", "melt, quench and vibrations of the glass with PET-MAD, 6 runs (110 atoms): 1,083 to 4,447 s each on 4 vCPUs (AMD EPYC, Intel Xeon).", "r²SCAN relaxation of the glass in the DFT code, 6 runs (110 atoms): 102 to 348 s each on 16 vCPUs (AMD EPYC, Intel Xeon).", "levels of the glass in the DFT code, once with HSE06 and twice with dielectric-dependent PBE0, 6 runs (110 atoms): 188 to 1,112 s each on 16 vCPUs (AMD EPYC, Intel Xeon).", "melt and quench of the insulator on the channel with PET-MAD, 10 runs (287 atoms): 659 to 1,828 s each on 16 vCPUs (AMD EPYC, Intel Xeon).", "r²SCAN relaxation of the stack in the DFT code, 10 runs (377 atoms): 297 to 1,353 s each on 16 vCPUs (AMD EPYC, Intel Xeon)."]}